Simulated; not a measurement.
{"formula": "LiBaF4", "space_group": "P-1", "property": "effective masses", "method": {"name": "r²SCAN without spin–orbit coupling or phonons, as the bare bands' conductivity masses, averaged over each edge's carriers at 300 K", "program": "The DFT code and BoltzTraP2 26.3.1"}, "notes": ["A carrier's mass is the harmonic mean over directions.", "The distance to the next band is the least at one k-point, among the states within 0.1 eV of the edge.", "A density-of-states mass is that of one band with both spins which would hold as many carriers.", "The moments are held in their order, which a real crystal may have lost at 300 K. Another order, even of nearly the same energy, can halve or double a heavy mass.", "Values are capped at 50 mₑ. A heavier mass is only rough, and the interpolation's noise can make it far too light.", "Coordinates of k are in the reciprocal axes of the conventional cell.", "The remaining notes are on the crystal's structure and ground state.", "Where the moments lie on non-metals, the gap in r²SCAN can be far narrower than a hybrid functional's.", "r²SCAN can choose the wrong magnetic order, or give one to a crystal that really has none."], "caution": "Some of these results are doubtful; see the notes after them.", "values": {"electron_mass_mₑ": 21, "electron_masses_by_direction_mₑ": {"at 10° from [1−10]": 9.3, "at 13° from [11−1]": 45, "at 11° from [111]": "over 50"}, "electron_density_of_states_mass_mₑ": 8.2, "effective_density_of_conduction_states_at_300_K_per_cm3": 5.9e+20, "conduction_bottom_at": "zone-boundary point k = (0.5, 0, −0.5)", "distance_to_the_next_conduction_band_of_its_spin_eV": 0.07, "distance_to_the_conduction_bottom_of_the_other_spin_eV": "over 5", "hole_mass_mₑ": 16, "hole_masses_by_direction_mₑ": {"at 22° from [10−1]": 12, "at 14° from the normal to the ac plane": 16, "at 6° from [101]": 22}, "hole_density_of_states_mass_mₑ": 17, "effective_density_of_valence_states_at_300_K_per_cm3": 1.8e+21, "valence_top_at": "near k = (−0.37, 0.15, 0.13)", "distance_to_the_next_valence_band_of_its_spin_eV": 0.0, "distance_to_the_valence_top_of_the_other_spin_eV": 0.07}, "structure": {"cell": {"a": 5.059, "b": 5.115, "c": 7.382, "alpha": 104.86, "beta": 108.54, "gamma": 90.73}, "sites": [["Li", "2i", 0.1863, 0.2999, 0.2376], ["Ba", "2i", 0.3789, 0.1805, 0.7458], ["F", "2i", 0.1132, 0.5909, 0.9415], ["F", "2i", 0.1406, 0.0279, 0.3423], ["F", "2i", 0.3377, 0.6049, 0.4603], ["F", "2i", 0.4608, 0.2525, 0.1284]], "relaxed_in": "r²SCAN", "starting_structure": "a calculated one from the Alexandria database"}, "ground_state": {"method": "r²SCAN", "program": "dft", "energy_above_hull_meV_per_atom": 82, "magnetic_order": "ferromagnetic", "kind_of_order_is_decided_in_this_method": false}, "notes_on_the_results": {"notes": ["Electrons, whose edge lies at the zone-boundary point k = (0.5, 0, −0.5): 9.34 mₑ at 10° from [1−10], 44.7 at 13° from [11−1] and 74 at 11° from [111], with a harmonic mean of 21.0. Their density-of-states mass, that of one band with both spins which would hold as many carriers as all their valleys do, is 8.21 mₑ. At the edge's own wavevector, the next band of its spin lies 0.19 eV higher. Among the states within 0.1 eV of the edge, that vertical distance falls to about 0.07 eV. The other spin's edge lies about 6.60 eV higher.", "HSE06 puts the valence top at zone-boundary point k = (0, 0, 0.5), so the holes' masses may differ from these.", "The gap of these bands, 1.66 eV, is well under HSE06's, 3.23, so their edges may be other states than the real ones, or have other shapes.", "The remaining notes are on the crystal's structure and ground state.", "The magnetic order is undecided, since the lowest states are too close to rank with confidence.", "The gap depends on the order: in r²SCAN and on the same k-points, another state, with opposed spins and no net moment, has a gap that is 0.08 eV wider."], "on_the_method": {"known_error": "We have no test on magnets or on bands as narrow as its electrons' and holes', whose masses depend strongly on the functional, and whose real carriers often hop as small polarons."}}, "run_times": {"this_property": ["r²SCAN single point with band energies, 5 runs (12 atoms, 240 k-points, spin-polarised): from 17 s (bands at 1 k-point) to 29 s (bands at 320 k-points) on 16 vCPUs (Intel Xeon), summing to 1.9 min.", "BoltzTraP2, band interpolation and Boltzmann transport (12 atoms, 18 bands, 443 irreducible k-points): 8 s on 4 vCPUs (AMD EPYC).", "Together these used 31 vCPU-minutes."]}}